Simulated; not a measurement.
{"formula": "V2MnRh3", "space_group": "Cmmm", "property": "magnetocrystalline anisotropy and orbital moments", "method": {"name": "r²SCAN with spin–orbit coupling, in the projected form, by second variation, summed by tetrahedra", "program": "dft", "known_error": "On 20 ferromagnetic metals in our tests, given their measured structures and orders, it had the measured easy direction for 16 and the anisotropy constant within a factor of two for 10, but another order can reverse its sign. r²SCAN has no unique form for spins that can tilt. On 60 random magnets with small cells, in the DFT code but with smearing, older PAW data and coarser k-meshes, the spin–orbit part in its multicollinear form, which we trust less, differed from the projected form's by a median of 21%, and had the other sign for 6. In the projected form, second variation came within 10% of self-consistent runs for 56 of the 58 of those that had both."}, "notes": ["In the calculated order, spins are parallel out to 2.75 Å, and opposed in all of the Mn–V pairs at 2.77 Å and in none of the Mn–Mn pairs at 3.56 Å. The real crystal's pattern can be another.", "The anisotropy is for 0 K, and includes the dipolar energy. We haven't tested the orbital moments against measurements.", "An element's sites are numbered as they come in the structure.", "The remaining notes are on the crystal's structure and ground state.", "r²SCAN can give a metal moments that are too large, or that the real one lacks, and can choose the wrong order."], "structure": {"cell": {"a": 3.91, "b": 11.738, "c": 3.561}, "sites": [["V", "4i", 0, 0.3326, 0], ["Mn", "2a", 0, 0, 0], ["Rh", "2c", 0.5, 0, 0.5], ["Rh", "4j", 0, 0.1683, 0.5]], "relaxed_in": "r²SCAN", "starting_structure": "a calculated one from the Alexandria database"}, "values": {"anisotropy_constant_MJ_per_m3": 0.54, "anisotropy_energy_meV_per_magnetic_atom": 0.092, "easy_axis": "b", "hard_axis": "a", "direction_is_clear_of_the_k_point_error": true, "spin_magnetisation_T": 0.18, "orbital_moments_μB": {"spins along b": {"V": -0.013, "Mn": 0.017, "Rh1": 0.008, "Rh2": 0.014}, "spins along c": {"V": -0.005, "Mn": 0.016, "Rh1": 0.018, "Rh2": 0.003}}}, "ground_state": {"method": "r²SCAN", "program": "dft", "energy_above_hull_meV_per_atom": 13, "magnetic_order": "ferrimagnetic"}, "notes_on_the_results": {"notes": ["Spin–orbit coupling is added to the collinear state by second variation. In r²SCAN the spin moments within atomic spheres are V −1.22, Mn 3.63, Rh1 0.20, Rh2 0.10 μB. The magnetic atoms are taken to be those of V and Mn.", "The easiest direction is b. Spins along c cost 0.092 meV per magnetic atom more, and along a, the hardest, 0.152. The barrier between the first two is K = 0.54 MJ/m³, to within about 0.03 from the k-points and how they are summed.", "In meV per magnetic atom, the energy along c less that along b is made of +0.132 from spin–orbit coupling in second variation with smearing, +0.003 from removing the smearing and −0.042 from the dipolar fields between the atoms (without a sample's shape). Half the change in each element's spin–orbit energy is V −0.002, Mn +0.021, Rh +0.116. That splits what two elements cause together equally between them, and would add up to the first part if second order were exact.", "Orbital moments are means over a site's atoms, projected on orthogonalised (Löwdin) atomic orbitals, in second variation, and positive where parallel to the atom's spin.", "The anisotropy field 2|K|/M would be 7.4 T and the hardness 4.49, but no field, magnetic hardness or energy product is given as a value where μ₀M is under 0.2 T.", "The dipolar part is summed over the spin density of the run without spin–orbit coupling. It leaves out each atom's field on itself, taking an atom to be all the points that lie nearest to it.", "In its projected form, r²SCAN sees the spin density only along the direction that is being tested, so a tilt of the spins away from that direction has no exchange field.", "The finest k-mesh has 5,280 points. The directions' energies are summed on it by tetrahedra, which have no smearing but converge more slowly with the k-mesh. The density, the spin and orbital moments and the elements' shares have a Gaussian smearing of 0.1 eV. The PAW data and the cutoff, of 528 eV, are the defaults of the DFT code."]}, "run_times": {"this_property": ["r²SCAN single point (6 atoms, 660 k-points, spin-polarised): 18 s on 4 vCPUs (Intel Xeon).", "NumPy and SciPy, dipolar sum over the spin density: 13 s on 4 vCPUs (Intel Xeon).", "r²SCAN single point with force-theorem magnetic anisotropy, continued from the converged state (6 atoms, 660 k-points, 5,280-point k-mesh for the non-self-consistent bands, spin-polarised): 3.8 min on 4 vCPUs (Intel Xeon).", "Together these used 17 vCPU-minutes."]}}